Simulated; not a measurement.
{"formula": "Y2O3", "space_group": "Ia-3", "property": "thermal expansion", "method": {"name": "the quasi-harmonic approximation to first order (Grüneisen's relation), by finite displacements in r²SCAN", "program": "Our DFT code for the forces and stresses, with our own scripts for the phonons and their sums", "known_error": "In our test of r²SCAN on 31 insulators without moments, mostly simple and all bonded in three dimensions, the mean coefficient near 300 K was typically 9% from the measured one, and nine in ten were within 20%."}, "notes": ["The phonons are frozen waves at one special wavevector, in a supercell of 80 atoms, with the crystal pulled and pushed by up to 0.8%.", "The modes and the stiffness are kept as at 0 K, so above 300 K a real crystal's coefficient usually rises further than these do.", "The full quasi-harmonic approximation, which lets the crystal soften as it swells, tends to overshoot in insulators. Here it takes each frequency as a straight line in the strain, which raised its value by 1 to 8% in our test on seven cubic crystals.", "In our test, a finer set of wavevectors typically moved the Grüneisen parameter of a group of modes by under 0.1, but by up to 0.4, and its mean frequency by up to 6%.", "Left out are defects, melting and other changes of phase, and any anharmonicity beyond the modes' shift with strain.", "A mean coefficient is over the directions, and at one temperature unless a range is named. The bulk moduli are Reuss's bound. Those at 0 and 300 K are the static lattice's at those temperatures' volumes, so they have only the softening that comes from swelling. The modes are grouped by frequency, and their Grüneisen parameters are weighted by heat capacity. Those, the thermal pressures and any compliances are at the volume of 0 K with zero-point motion, and the mean coefficient is the thermal pressure over three times the modulus there.", "The remaining notes are on the crystal's structure and ground state.", "The gap in r²SCAN is typically 20 to 30% too narrow, by our tests."], "caution": "The crystal's structure or ground state is in some doubt; see the notes after the results.", "values": {"mean_linear_expansion_at_300_K_1e-6_per_K": 6.5, "mean_linear_expansion_by_temperature_1e-6_per_K": {"100 K": 2.0, "200 K": 5.1, "300 K": 6.5, "400 K": 7.2, "500 K": 7.5, "700 K": 7.9, "1000 K": 8.1, "1300 K": 8.1}, "mean_linear_expansion_from_300_to_1000_K_1e-6_per_K": 7.7, "fully_quasi_harmonic_expansion_at_300_K_1e-6_per_K": 6.7, "mean_gruneisen_parameter_at_300_K": 1.28, "mean_frequency_by_third_of_the_modes_cm-1": {"lowest": 160, "middle": null, "highest": 480}, "gruneisen_parameter_by_third_of_the_modes": {"lowest": 0.8, "middle": 1.7, "highest": 1.4}, "part_of_mean_expansion_by_third_of_the_modes_1e-6_per_K": {"lowest": 1.6, "middle": 3.0, "highest": 1.9}, "thermal_pressure_at_300_K_MPa_per_K": 2.9, "zero_point_swelling_percent_of_volume": 0.61, "volume_at_300_K_Å3_per_atom": 15.07, "density_at_300_K_g_per_cm3": 4.98, "static_bulk_modulus_GPa": 149, "bulk_modulus_at_0_K_GPa": 146, "bulk_modulus_at_300_K_GPa": 144, "heat_capacity_at_constant_pressure_at_300_K_J_per_K_mol_atoms": 20.4, "specific_heat_at_300_K_J_per_g_K": 0.451}, "measured": ["The measured bulk modulus is 149.5 GPa, at room temperature, by Brillouin spectroscopy, on a single crystal (Palko et al., 2001).", "The measured heat capacity is 20.5 J/(K·mol of atoms), at 298 K (quoted by the CRC Handbook of Chemistry and Physics, 2000).", "The measured mean linear thermal expansion is 8.1 × 10⁻⁶/K, from 298 to 1,273 K, by interferometry, on a high-purity sample (Wilfong et al., Bureau of Mines Report of Investigations 6180, 1962).", "Measured: Grüneisen parameter 1.09 (bcc, high-temperature value, thermal expansion).", "Measured: Grüneisen parameter 1.164 (cubic, polycrystal, 298 K, resonance).", "Measured: bulk modulus 150 GPa (cubic).", "Measured: bulk modulus 145 GPa.", "Measured: density 5.03 g/cm³ (bcc).", "Measured: density 5.01 g/cm³ (298 K).", "Measured: density 5.06 g/cm³ (bixbyite, single crystal).", "Measured: heat capacity 102 J/(mol K) (298.15 K, evaluated compilation).", "Measured: heat capacity 102 J/(mol K) (298 K).", "Measured: heat capacity 99 J/(mol K) (cubic).", "Measured: linear thermal expansion coefficient 8 10⁻⁶/K.", "Measured: linear thermal expansion coefficient 8.1 10⁻⁶/K (C-type rare earth, 298 to 933 K, approximate common value for several sesquioxides).", "Measured: linear thermal expansion coefficient 8.1 10⁻⁶/K (cubic).", "Measured: volume 15.07 Å³/atom (298 K, diffraction).", "Measured: volume 14.87 Å³/atom (diffraction).", "Measured: volume 14.81 Å³/atom (diffraction)."], "structure": {"cell": {"a": 10.61}, "sites": [["Y", "8a", 0, 0, 0], ["Y", "24d", 0.2825, 0, 0.25], ["O", "48e", 0.0983, 0.1408, 0.6299]], "relaxed_in": "r²SCAN", "starting_structure": "a measured one from the Crystallography Open Database"}, "ground_state": {"method": "r²SCAN", "program": "our DFT code", "energy_above_hull_meV_per_atom": 0, "magnetic_order": "none"}, "notes_on_the_results": {"notes": ["The wavevectors were chosen by the learned potentials PET-OMAD and PET-MAD, which give 6.9 and 6.6 × 10⁻⁶/K for the mean coefficient, on structures that the potentials relaxed and DFT didn't. In our tests on smaller cells such a set typically missed a denser one's mean coefficient by 1%, and one time in ten by 4%.", "The middle third of the modes may lie on both sides of a gap in the spectrum, and so has no mean frequency.", "Modes with a negative Grüneisen parameter cancel 2% of what the rest adds to the mean coefficient.", "In DFT the crystal passes our test of stability at the wavevectors that give these numbers, near the volume that zero-point motion gives it. It is stable throughout the zone in the learned potentials PET-OMAD, PET-MAD and PET-OMat, on structures that the potentials relaxed and DFT didn't.", "A separate calculation of its harmonic spectrum, by frozen waves, found no imaginary mode at its own wavevectors.", "The remaining notes are on the crystal's structure and ground state.", "Only estimates put some other structures of this formula higher, so one may still be lower. They rest partly on a stored DFT result in ABINIT's r²SCAN, shifted by a fit to the scale of our DFT code's r²SCAN, and partly on structures that a learned potential relaxed, and DFT didn't."]}, "run_times": {"this_property": ["The learned potential PET-OMAD, relaxation, and quasi-harmonic phonons in supercells (40-atom unit cell): 2.4 min on 16 vCPUs (AMD EPYC).", "The learned potential PET-MAD, relaxation, and quasi-harmonic phonons in supercells (40-atom unit cell): 3.3 min on 16 vCPUs (AMD EPYC).", "The learned potential PET-OMat, relaxation, and quasi-harmonic phonons in supercells (40-atom unit cell): 2.6 min on 16 vCPUs (AMD EPYC).", "Our DFT code, r²SCAN single point, 14 runs (40 atoms, 32 k-points): 17 to 73 s each on 4 vCPUs, summing to 7.2 min.", "Our DFT code, r²SCAN single point, 12 runs (80 atoms, 12 k-points): 36 s to 1.7 min each on 16 vCPUs, summing to 11 min.", "Together these used 5.7 vCPU-hours."]}}